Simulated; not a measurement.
{"film": "amorphous In–W–Zn oxide (In:W:Zn = 3:1:2)", "defect": "one added H", "series": "Added H atoms in amorphous In–W–Zn oxide (In:W:Zn = 3:1:2), from site to site", "method": "Plane-wave PAW DFT in our DFT code, at the one k-point (¼, ¼, ¼) and at the film's own fixed lattice. r²SCAN found the structures, with the middle of a smooth cutoff at 330 eV in the searches and then at 540 eV. HSE06, DD-PBE0 and HISS are single points at those structures, at 510 eV. DD-PBE0 has 1/ε∞ = 0.254 of exact exchange, by the film's calculated ε∞, and HISS is a double range-separated hybrid. An even number of electrons was relaxed without spin, and then tested for a lower magnetic state in r²SCAN, but in the hybrids' single points only at saddles with a narrow gap, and where W has about a fifth or more of r²SCAN's highest filled level. \"HSE06, relaxed\" is no single point, but has each structure converged again in HSE06. At each charge DFT relaxed starting structures about the site, and for a full shell that stayed there a learned potential proposed more. The lowest form at the site was taken, which needn't be the lowest in the cell. Where hops were searched, it then settled, step by step, into any lower minimum that it reaches with its electrons kept, either over less than 0.2 eV or, if that minimum is no hop away, by a way no higher than its lowest hop. Values are for the settled form unless they say otherwise. No search was made for single electrons on one or two W ions, which r²SCAN may not hold. H was searched throughout one sphere, of radius 3.5 Å about an O, so its forms lie at different places. At +1 it's a hydroxyl. At −1 it was searched as H⁻ on metal, and separately as a hydroxyl beside two electrons that metals trap within 4.2 Å of the H, and a level takes the lower of those in each method unless it says otherwise. That second search mostly began by drawing two metals together as the O between them made way, or by making room for a lone pair on any Sn, Sb or Ge. It had no learned potential, hops or settling, so how fast its form arises is unknown, and charge 0 wasn't started from it. A hop moves an O or H by over 1.5 Å to another site, or changes what an H is bonded to. It keeps any trapped electrons at every minimum and saddle on its way, and in r²SCAN has a barrier back of at least 0.15 eV. Its barrier is r²SCAN's highest saddle over the start, with no zero-point energy or correction for images. Where it has several, those within 0.1 eV of that one were tested too, and some lower ones, as where its prefactor is large. Its rate adds the waiting time over any of them that lengthens the wait by a quarter or more in some method. An untested one may still be the slowest. A rate is along that one way, and counts no time in any minimum but the start. A hop's end may fall further. A single hop may be undone, so these aren't the activation energies of diffusion. Climbing-image nudged elastic bands (NEBs) ran towards the likeliest neighbouring minima. A saddle was sought at each hump, and any that converged was relaxed down both sides, until saddles, or NEBs with no hump, joined the two ends, or a few rounds had run. The lowest hops found are given, with each sort of end in turn. Rates are from harmonic transition-state theory with quantum modes and no thermal expansion, times Skodje and Truhlar's tunnelling factor for a parabolic barrier. A prefactor is one saddle's rate divided by exp(−barrier/kT), so it includes the zero-point energy, which the barrier leaves out. Every method's rate has r²SCAN's prefactor, in which any other mode within 15 cm⁻¹ of zero counts as 15. The modes are the whole cell's, at the lower cutoff. Structures and charges are r²SCAN's. A metal counts as bonded to O and to H within 2.65 and 2.45 Å for In, 2.55 and 2.25 Å for W and 2.5 and 2.25 Å for Zn. A bond to O is broken or made if it passes that by 0.15 Å on both sides. Coordinates are in Å from the O, the vacant site, the H or the middle of two H.", "film's_making": "The film is modelled by 6 cubic and periodic cells of 155 atoms, with no surface and no hydrogen of their own. They're fully oxidised (In at +3, W at +6, Zn at +2), so no cation dopes them, and they have no carriers. A learned potential cooled each from a melt, at 30 K/ps from 1,900 to 700 K, at no pressure. Its cations began mixed at random, and cells so small can't show whether they would separate. r²SCAN relaxed the cells to zero pressure, though a cube keeps a shear stress, mostly of 1 to 2 GPa, and aged them: it put a vacancy (neutral, and +2) or a proton at each O, or a hydride beside each metal atom, relaxed, undid that and relaxed again, and kept forms that were over 0.04 eV lower with no O–O or metal–metal bond. A wider search can still find lower ones. A sputtered or ALD film isn't made so, and its structure may differ.", "known_errors": "A random sample of defects was repeated, across some tens of amorphous oxides of In or Sn with various other cations. At the same structures, 55 r²SCAN barriers differed in VASP by 0.04 eV (root mean square; 5% of their mean). Against the RPA at the same structures, 227 barriers differed by 14% of their mean in r²SCAN, 8% in HSE06, 7% in DD-PBE0 and 18% in HISS (root mean squares). On average r²SCAN's were 7% lower, and HISS's 7% higher. The following tests are of the same methods in amorphous In–Ga–Zn oxides, and not in this film. At 34 sites r²SCAN's search was repeated with twice the effort and another seed. Of their 50 lowest barriers, 37 stayed within 0.05 eV. The rest moved by a median of 24%, and three several-fold, mostly as the defect began in another form. At the full cutoff and with opposite finite differences, 12 hops' r²SCAN prefactors moved by 0.08 of a decade (root mean square; 20%), but the harmonic approximation itself wasn't tested. Converged again in cells eight times as large, in r²SCAN at the lower cutoff, 61 barriers moved by 0.10 eV (root mean square; 12% of their mean), and most where the defect rearranges the film widely. Nine more had saddles whose filled level lay over r²SCAN's conduction edge or within 0.3 eV of it, and at least four of those ionised. Even with their electrons kept at the defect, the nine fell by 25% on average (17% in HSE06 at those structures), and two by over 75%. ", "lab_check": "Nothing that this method gives for defects in this film has been checked against measurements. Against six measured amorphous oxides with Sn or Mg, HSE06's gaps were on average 31% too narrow, and HISS's and DD-PBE0's 12 and 15% off (root mean squares). What follows is of the same method in oxides of In, Ga and Zn alone. We found no measurement of single hops in a film, or of H⁻'s, so only H⁺'s long-range diffusion was tested. For H⁺ in crystalline In₂O₃, HSE06's diffusivity at 450 °C was 6 times the measured one, within our bar of 30 times, but its activation energy was 44% (0.21 eV) too high, which misses our bar of 25%. In amorphous InGaZnO₄, HSE06's diffusivity (a geometric mean of eight cells) was off from four measured ones by a factor of 12 (from the logarithms' root mean square), within the bar of 30, being about 12 times too low at 100 °C and 19 times too high at 400. Its activation energy was 54% (0.44 eV) over the slope through those four, which misses the bar of 25%, and the other methods' were 46 to 68% over. The search was widened after the first comparison, in which HSE06 had a factor of 14 and 61%. The four are from one study, by way of a later paper's figure, of films rich in H whose ratio we took to be 1:1:1, and don't lie on one line: deuterium's slope up to 200 °C is 0.89 eV, and H's from 300 °C is 1.29. In crystalline ZnO, where we set no bar as measured slopes disagree, HSE06's diffusivity at 300 °C was about 85 times two measured ones, which traps may lower. Models of films' anneals and transistors' drift that were built on like calculations have missed their tests against measurements.", "cell": {"atoms": "In30 W10 Zn20 O95", "side_Å": 12.66, "film's_density_g/cm³": 6.67}, "site": "cell 4, site 153, an O that was chosen at random, apart from its cell's others, but its defect then led to a lower form of the cell, in which it needn't be a typical one", "charges": [{"charge": "+1", "start": {"hydrogen_is": "a hydroxyl", "hydrogen": [{"nearest_O_Å": 0.97, "next_O_Å": 1.87, "between_those_O_Å": 2.72, "nearest_O's_metals": "In at 2.10 Å (5 O), In at 2.20 Å (6 O), In at 2.45 Å (7 O)", "Bader_charge_e": 0.61}]}, "search": "55 relaxations at neighbouring places, 82 NEBs and 93 saddles", "hops": [{"hop": "the proton moves to another O", "saddles_on_the_way": 2, "at_the_highest": "H turns on its O", "H_moves_Å": [3.06], "film's_change": {"furthest_move": "Zn by 0.64 Å", "move_over_0.5_Å": "1 Zn and 2 O", "bonds_broken": "1 In–O and 1 Zn–O", "bonds_made": "1 In–O and 1 Zn–O"}, "saddle": {"its_unstable_mode_moves_most": "H", "hydrogen": [{"nearest_O_Å": 0.969, "next_O_Å": 1.89, "between_those_O_Å": 2.63, "nearest_O's_metals": "In at 2.08 Å (5 O), In at 2.13 Å (6 O)", "Bader_charge_e": 0.52}], "atoms_within_3.5_Å_of_the_moving_H_xyz": "H 0.00 0.00 0.00; O -0.08 0.45 -0.85; O -1.13 -0.04 1.52; In -2.11 0.44 -0.36; In 1.80 1.41 -0.55; In 1.07 -1.76 1.18; O 2.40 -0.73 -0.16; O -0.81 -2.51 0.35; O 0.91 2.37 1.13; Zn -0.37 1.61 2.38; O 0.40 -2.09 -2.27; O 1.99 0.68 -2.58; O -2.84 -1.48 -1.06", "imaginary_wavenumber_cm⁻¹": 251}, "end": {"hydrogen_is": "a hydroxyl", "hydrogen": [{"nearest_O_Å": 0.984, "next_O_Å": 1.68, "between_those_O_Å": 2.51, "nearest_O's_metals": "In at 2.16 Å (5 O), Zn at 2.18 Å (4 O), In at 2.24 Å (5 O)", "Bader_charge_e": 0.57}]}, "end_over_the_start_eV": {"r²SCAN": 0.52, "HSE06": 0.48, "DD-PBE0": 0.48, "HISS": 0.45, "HSE06, relaxed": 0.48}, "barrier_eV": {"r²SCAN": 0.92, "HSE06": 0.86, "DD-PBE0": 0.86, "HISS": 0.79, "HSE06, relaxed": 0.86}, "barrier's_range_across_methods": {"eV": 0.13, "percent_of_their_mean": 15}, "zero-point_change_eV": 0.01, "rates": {"100 °C": {"prefactor_THz": 7.1, "log10_of_the_rate_per_second": {"r²SCAN": 0.5, "HSE06": 1.3, "DD-PBE0": 1.3, "HISS": 2.2, "HSE06, relaxed": 1.3}, "range_in_decades": 1.8, "H's_rate_over_D's": 1.2}, "250 °C": {"prefactor_THz": 7.9, "log10_of_the_rate_per_second": {"r²SCAN": 4.1, "HSE06": 4.6, "DD-PBE0": 4.6, "HISS": 5.3, "HSE06, relaxed": 4.7}, "range_in_decades": 1.3, "H's_rate_over_D's": 1.2}, "400 °C": {"prefactor_THz": 8.2, "log10_of_the_rate_per_second": {"r²SCAN": 6.0, "HSE06": 6.5, "DD-PBE0": 6.5, "HISS": 7.0, "HSE06, relaxed": 6.5}, "range_in_decades": 1.0, "H's_rate_over_D's": 1.2}}}, {"hop": "the proton moves to another O", "saddles_on_the_way": 2, "H_moves_Å": [3.29], "film's_change": {"furthest_move": "O by 0.79 Å", "move_over_0.5_Å": "2 O", "bonds_broken": "1 In–O"}, "saddle": {"its_unstable_mode_moves_most": "H", "hydrogen": [{"nearest_O_Å": 1.148, "next_O_Å": 1.28, "between_those_O_Å": 2.41, "nearest_O's_metals": "In at 2.10 Å (5 O), In at 2.15 Å (5 O), In at 2.31 Å (6 O)", "Bader_charge_e": 0.6}], "atoms_within_3.5_Å_of_the_moving_H_xyz": "H 0.00 0.00 0.00; O -0.05 -0.93 -0.67; O 0.32 1.05 0.66; In 1.74 -0.04 -1.32; Zn -0.86 0.29 2.02; O -1.80 -1.24 1.17; In -2.19 -0.97 -0.86; In 0.72 -2.84 0.37; O 1.53 2.10 -1.66; In 0.96 3.00 0.33; O 2.37 -2.14 -0.89; O 2.72 0.39 2.06; O -3.31 0.86 -0.62", "imaginary_wavenumber_cm⁻¹": 563}, "end": {"hydrogen_is": "a hydroxyl", "hydrogen": [{"nearest_O_Å": 0.984, "next_O_Å": 1.72, "between_those_O_Å": 2.68, "nearest_O's_metals": "Zn at 1.97 Å (4 O), In at 2.10 Å (5 O)", "Bader_charge_e": 0.59}]}, "end_over_the_start_eV": {"r²SCAN": 0.62, "HSE06": 0.5, "DD-PBE0": 0.5, "HISS": 0.38, "HSE06, relaxed": 0.5}, "barrier_eV": {"r²SCAN": 0.94, "HSE06": 0.9, "DD-PBE0": 0.91, "HISS": 0.9, "HSE06, relaxed": 0.9}, "barrier's_range_across_methods": {"eV": 0.04, "percent_of_their_mean": 5}, "zero-point_change_eV": -0.09, "other_saddles_that_slow_it": [{"over_r²SCAN's_highest_eV": {"r²SCAN": -0.02, "HSE06": -0.04, "DD-PBE0": -0.05, "HISS": -0.11}, "imaginary_wavenumber_cm⁻¹": 251, "zero-point_change_eV": 0.01, "prefactor_THz": {"100 °C": 7.1, "250 °C": 7.9, "400 °C": 8.2}}], "rates": {"100 °C": {"prefactor_THz": 81.0, "log10_of_the_rate_per_second": {"r²SCAN": 0.4, "HSE06": 1.1, "DD-PBE0": 1.1, "HISS": 1.6, "HSE06, relaxed": 1.2}, "range_in_decades": 1.2, "H's_rate_over_D's": 1.6}, "250 °C": {"prefactor_THz": 32.0, "log10_of_the_rate_per_second": {"r²SCAN": 3.9, "HSE06": 4.4, "DD-PBE0": 4.4, "HISS": 4.7, "HSE06, relaxed": 4.5}, "range_in_decades": 0.8, "H's_rate_over_D's": 1.6}, "400 °C": {"prefactor_THz": 19.0, "log10_of_the_rate_per_second": {"r²SCAN": 5.8, "HSE06": 6.2, "DD-PBE0": 6.2, "HISS": 6.4, "HSE06, relaxed": 6.3}, "range_in_decades": 0.6, "H's_rate_over_D's": 1.6}}, "notes": ["Its rates, and H's over D's (in r²SCAN), count the other saddle given too, while the barrier and the prefactor beside them are those of r²SCAN's highest alone. A height over it is from single points at both saddles, as the search left them, with spin tested only at a narrow gap. Relaxed HSE06 takes HSE06's."]}, {"hop": "the proton moves to another O", "saddles_on_the_way": 1, "H_moves_Å": [2.19], "film's_change": {"furthest_move": "O by 0.51 Å", "move_over_0.5_Å": "1 O"}, "saddle": {"its_unstable_mode_moves_most": "H", "hydrogen": [{"nearest_O_Å": 0.976, "next_O_Å": 2.27, "between_those_O_Å": 2.88, "nearest_O's_metals": "W at 1.92 Å (5 O), In at 2.39 Å (6 O)", "Bader_charge_e": 0.63}], "atoms_within_3.5_Å_of_the_moving_H_xyz": "H 0.00 0.00 0.00; O 0.39 -0.89 0.08; O 0.06 1.05 -2.02; O 0.08 1.17 2.00; W -0.74 -2.42 -0.18; O 1.78 1.88 -0.10; In 2.64 -0.10 0.08; O -1.80 -1.35 -1.43; In -2.89 0.39 -0.97; W 0.99 2.57 -1.67; O -2.93 -0.27 1.41; O -1.00 -1.30 2.85; O -2.55 2.09 0.15; In -1.93 1.63 2.15; O 2.57 -0.70 -2.00; Zn 1.16 -0.60 -3.19; O 2.62 0.46 2.19; In 0.86 -0.28 3.37", "imaginary_wavenumber_cm⁻¹": 490}, "end": {"hydrogen_is": "a hydroxyl", "hydrogen": [{"nearest_O_Å": 0.979, "next_O_Å": 1.78, "between_those_O_Å": 2.76, "nearest_O's_metals": "W at 1.98 Å (5 O), In at 2.65 Å (7 O)", "Bader_charge_e": 0.62}]}, "end_over_the_start_eV": {"r²SCAN": 0.66, "HSE06": 0.64, "DD-PBE0": 0.64, "HISS": 0.62, "HSE06, relaxed": 0.64}, "barrier_eV": {"r²SCAN": 1.44, "HSE06": 1.49, "DD-PBE0": 1.49, "HISS": 1.56, "HSE06, relaxed": 1.48}, "barrier's_range_across_methods": {"eV": 0.11, "percent_of_their_mean": 8}, "zero-point_change_eV": -0.04, "rates": {"100 °C": {"prefactor_THz": 130.0, "log10_of_the_rate_per_second": {"r²SCAN": -5.4, "HSE06": -5.9, "DD-PBE0": -6.0, "HISS": -6.9, "HSE06, relaxed": -5.9}, "range_in_decades": 1.5, "H's_rate_over_D's": 1.7}, "250 °C": {"prefactor_THz": 110.0, "log10_of_the_rate_per_second": {"r²SCAN": 0.1, "HSE06": -0.3, "DD-PBE0": -0.3, "HISS": -1.0, "HSE06, relaxed": -0.2}, "range_in_decades": 1.1, "H's_rate_over_D's": 1.5}, "400 °C": {"prefactor_THz": 100.0, "log10_of_the_rate_per_second": {"r²SCAN": 3.2, "HSE06": 2.9, "DD-PBE0": 2.8, "HISS": 2.4, "HSE06, relaxed": 2.9}, "range_in_decades": 0.9, "H's_rate_over_D's": 1.5}}}], "notes": ["The search ended while the defect was still finding lower forms, so few of this one's hops were tried."]}, {"charge": "−1", "start": {"hydrogen_is": "H on metal", "hydrogen": [{"nearest_O_Å": 2.405, "its_metals": "In at 1.96 Å (6 O), W at 2.03 Å (5 O)", "Bader_charge_e": -0.52}]}, "search": "22 relaxations at neighbouring places, 20 NEBs and 24 saddles", "ionising": "It can give electrons to the conduction band, as it becomes a hydroxyl. In r²SCAN the lowest such way found has its top 1.31 eV over the start. That is only an upper bound, and has no rate, since the band lies well over its true edge at this k-point.", "hops": [{"hop": "H moves among the metals", "saddles_on_the_way": 1, "H_moves_Å": [3.95], "film's_change": {"furthest_move": "O by 0.92 Å", "move_over_0.5_Å": "2 O and 1 Zn", "bonds_broken": "1 Zn–O", "bonds_made": "1 Zn–O"}, "saddle": {"its_unstable_mode_moves_most": "H", "hydrogen": [{"nearest_O_Å": 1.934, "its_metals": "In at 1.76 Å (5 O), In at 1.85 Å (4 O)", "Bader_charge_e": -0.37}], "atoms_within_3.5_Å_of_the_moving_H_xyz": "H 0.00 0.00 0.00; In -0.59 1.03 1.30; In 0.80 -1.64 0.28; O 0.26 -0.06 -1.92; O 0.62 -0.81 2.24; O -1.03 2.20 -0.46; O -1.20 -2.37 0.70; O 1.14 2.32 1.48; In 0.40 2.15 -2.04; O 2.95 -1.10 0.65; W -0.93 -0.63 -3.15; O -2.35 0.36 2.35; O -2.44 0.26 -2.30; O 0.99 -2.97 -1.24", "imaginary_wavenumber_cm⁻¹": 266}, "end": {"hydrogen_is": "H on metal", "hydrogen": [{"nearest_O_Å": 2.568, "its_metals": "In at 1.82 Å (5 O), Zn at 2.17 Å (4 O)", "Bader_charge_e": -0.43}]}, "end_over_the_start_eV": {"r²SCAN": 0.06, "HSE06": 0.12, "DD-PBE0": 0.12, "HISS": 0.26, "HSE06, relaxed": 0.1}, "barrier_eV": {"r²SCAN": 0.97, "HSE06": 1.07, "DD-PBE0": 1.09, "HISS": 1.3, "HSE06, relaxed": 1.07}, "barrier's_range_across_methods": {"eV": 0.32, "percent_of_their_mean": 29}, "zero-point_change_eV": -0.04, "rates": {"100 °C": {"prefactor_THz": 97.0, "log10_of_the_rate_per_second": {"r²SCAN": 0.8, "HSE06": -0.5, "DD-PBE0": -0.7, "HISS": -3.5, "HSE06, relaxed": -0.4}, "range_in_decades": 4.3, "H's_rate_over_D's": 1.2}, "250 °C": {"prefactor_THz": 100.0, "log10_of_the_rate_per_second": {"r²SCAN": 4.6, "HSE06": 3.7, "DD-PBE0": 3.6, "HISS": 1.5, "HSE06, relaxed": 3.7}, "range_in_decades": 3.1, "H's_rate_over_D's": 1.2}, "400 °C": {"prefactor_THz": 110.0, "log10_of_the_rate_per_second": {"r²SCAN": 6.7, "HSE06": 6.0, "DD-PBE0": 5.9, "HISS": 4.3, "HSE06, relaxed": 6.1}, "range_in_decades": 2.4, "H's_rate_over_D's": 1.2}}}, {"hop": "H moves among the metals", "saddles_on_the_way": 1, "H_moves_Å": [2.62], "film's_change": {"furthest_move": "O by 1.63 Å", "move_over_0.5_Å": "3 O, 1 Zn and 1 W", "bonds_broken": "1 In–O and 1 Zn–O", "bonds_made": "1 Zn–O"}, "saddle": {"its_unstable_mode_moves_most": "H", "hydrogen": [{"nearest_O_Å": 2.135, "its_metals": "In at 1.68 Å (5 O)", "Bader_charge_e": -0.35}], "atoms_within_3.5_Å_of_the_moving_H_xyz": "H 0.00 0.00 0.00; In -0.85 -0.93 -1.12; O 1.00 1.60 0.99; W 1.75 0.09 1.65; O 2.35 -0.67 0.13; O 0.04 -0.34 2.44; O -2.42 -1.00 0.45; O 1.17 -1.27 -2.19; In -0.70 2.69 0.84; O -1.69 0.52 -2.49; In -1.69 -1.64 2.20; O -1.01 -3.15 -0.64", "imaginary_wavenumber_cm⁻¹": 191}, "end": {"hydrogen_is": "H on metal", "hydrogen": [{"nearest_O_Å": 2.423, "its_metals": "In at 1.81 Å (5 O), In at 2.02 Å (4 O)", "Bader_charge_e": -0.42}]}, "end_over_the_start_eV": {"r²SCAN": 0.97, "HSE06": 0.94, "DD-PBE0": 0.94, "HISS": 0.89, "HSE06, relaxed": 0.93}, "barrier_eV": {"r²SCAN": 1.16, "HSE06": 1.08, "DD-PBE0": 1.08, "HISS": 1.0, "HSE06, relaxed": 1.07}, "barrier's_range_across_methods": {"eV": 0.16, "percent_of_their_mean": 15}, "zero-point_change_eV": 0.03, "rates": {"100 °C": {"prefactor_THz": 3.2, "log10_of_the_rate_per_second": {"r²SCAN": -3.2, "HSE06": -2.1, "DD-PBE0": -2.1, "HISS": -1.0, "HSE06, relaxed": -1.9}, "range_in_decades": 2.1, "H's_rate_over_D's": 1.2}, "250 °C": {"prefactor_THz": 4.4, "log10_of_the_rate_per_second": {"r²SCAN": 1.5, "HSE06": 2.2, "DD-PBE0": 2.2, "HISS": 3.0, "HSE06, relaxed": 2.4}, "range_in_decades": 1.5, "H's_rate_over_D's": 1.1}, "400 °C": {"prefactor_THz": 5.3, "log10_of_the_rate_per_second": {"r²SCAN": 4.0, "HSE06": 4.6, "DD-PBE0": 4.6, "HISS": 5.2, "HSE06, relaxed": 4.7}, "range_in_decades": 1.2, "H's_rate_over_D's": 1.1}}}]}], "note_on_the_runs": "A run of rough relaxations has up to four, with the time of all and the steps of the longest.", "run_times": ["rough r²SCAN relaxations of a search, in our DFT code, 21 runs (156 atoms): 259 to 825 s each on 4 vCPUs (AMD EPYC, Intel Xeon).", "rough r²SCAN bands, with their saddles and descents, in our DFT code, 102 runs (156 atoms): 171 to 6,600 s each on 4 vCPUs (AMD EPYC, Intel Xeon).", "r²SCAN saddle search and single point, in our DFT code, 6 runs (156 atoms): 242 to 504 s each on 8 vCPUs (AMD EPYC).", "single points in HSE06, DD-PBE0, HISS, with the search for lower states, in our DFT code, 8 runs (156 atoms): 43 to 103 s each on one H100.", "HSE06 saddle search and single point, in our DFT code, 4 runs (156 atoms): 32 to 41 s each on one H100.", "r²SCAN relaxation and single point, in our DFT code, 5 runs (156 atoms): 207 to 466 s each on 8 vCPUs (AMD EPYC, Intel Xeon).", "HSE06 relaxation and single point, in our DFT code, 4 runs (156 atoms): 24 to 28 s each on one H100.", "the whole cell's rough r²SCAN force constants, by finite differences, in our DFT code, 8 runs (156 atoms): 156 to 198 s each on one H100.", "single points in HSE06, DD-PBE0, HISS, with the search for lower states, in our DFT code, 2 runs (156 atoms): 698 to 959 s each on 16 vCPUs (AMD EPYC).", "HSE06 saddle search and single point, in our DFT code (156 atoms): 946 s on 16 vCPUs (AMD EPYC).", "HSE06 relaxation and single point, in our DFT code (156 atoms): 613 s on 16 vCPUs (AMD EPYC).", "single points in r²SCAN, HSE06, DD-PBE0, HISS, with the search for lower states, in our DFT code, 3 runs (156 atoms): 48 to 61 s each on one H100."]}